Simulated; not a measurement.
{"step": "SiH2Cl2* → SiH2Cl* + Cl*", "covered_by": "CO*, 4 in the cell, or 3.4 a nm²", "face": "CoSi(100)", "about": "Part of a network of reactions for the thermal atomic layer deposition of CoSi on itself. The slab was cut from the crystal at rev-vdW-DF2's lattice (a = 4.419 Å), and is 7.5 Å thick, with its lowest 50% of atoms held and Co and Si outermost. In rev-vdW-DF2 it had the lowest surface energy, by only 1 to 3%, of 29 endings of 6 low-index faces that aren't polar, each in its smallest cell, at chemical potentials midway between those of the film's equilibria with its two neighbouring solids. In rev-vdW-DF2's tests of this slab with Cl, CO and an adatom, a finer k-mesh than the energies' moved an energy of adsorption by up to 0.008 eV (0.5%), a wider cell (where the site was the same) by 0.005 eV (0.3%), and more held layers by 0.01 eV (0.7%), where the percentages are of those energies' mean size. The clean slab has no moment in rev-vdW-DF2, but r²SCAN+rVV10 has a magnetic state that is 20 meV an atom lower, which isn't used.", "method": "Plane-wave PAW DFT in our DFT code. rev-vdW-DF2 made the structures and vibrations, from starts that learned potentials proposed, and r²SCAN+rVV10, optB88-vdW and RPBE are single points on those structures. optB88-vdW is close kin to rev-vdW-DF2, so their agreement shows little. RPBE has no dispersion, so it binds large fragments too weakly, to the slab and to each other. A star marks what is adsorbed. Energies are electronic, with no zero-point energy unless they say so. PET-MAD ran with D3 dispersion. The slab is Co48Si48, with its lowest 48 atoms held, in a cell of 1.17 nm² by 25 Å, with a dipole correction. Its k-mesh is 2×2 shifted for structures and 3×3 for energies, which are extrapolated from a Gaussian smearing of 0.2 eV. Each energy had a search for lower electronic states. rev-vdW-DF2's also tested for a magnet, and the other methods have spin only where it found one. In a bond or a structure the slab's atoms are marked (s) and the layer's (l), and z is from the slab's highest atom under the layer alone. Atoms count as bonded within 1.22 times the sum of their covalent radii plus 0.1 Å, and hollows of different stacking aren't told apart. Wavenumbers are with the slab held still, so by the reduced mass the stretch of a bond to one of its atoms is too low, by up to about half where that atom is much the lighter. The layer is held still too, so the stretch of a heavy atom's bond to one of its light atoms can be several times too low. The layer's copies are spectators, and whatever the equation names is added to them. Every structure has that same count, which stay whole on the slab but are arranged anew, and its energy is taken against the layer alone, as its own search arranged it, which needn't be the lowest way. What is added can squeeze the spectators into the rest of a small cell, which can cost more than on a wide face at this coverage. Only a metal atom that is added, bare or in a complex, may bond to spectators, and not if one of its ligands is their like. Any other bond to one counts as another species, and so as another step. Whether such a layer would form, or last at a process's temperature, isn't tested here. Each reactant and product is at its lowest found, in a cell of its own with the whole layer. But SiH2Cl2* was sought by landing the free molecule, so a lower form may lie behind a barrier. A path may pass through such a form, and the values still count from the given one.", "the_layer_alone_in_rev-vdW-DF2": {"copies_by_their_bonds": {"C to 1 Co": 4}}, "search": "The learned potential PET-MAD began 18 scans and 40 guesses with the bonds half made, tried tops in 64 further arrangements of the spectators, and refined the lowest. DFT tried 3 of its lowest paths, and a lower one may exist. Moves between sites, of the spectators too, are taken to be faster than the step.", "known_errors": ["Against 15 barriers of small molecules on Ru, Rh, Ir and NiAl, derived from measurements (three are those of functionals that match molecular beams, one of them RPBE), the mean absolute error was 0.41 eV (46% of the mean size) in rev-vdW-DF2, 0.50 (55%) in r²SCAN+rVV10, 0.35 (39%) in optB88-vdW and 0.16 (18%) in RPBE. On average rev-vdW-DF2 put the 7 from the gas 0.56 eV (77%) too low, the 5 splittings on the surface 0.29 eV (31%) too low and the 3 recombinations 0.28 eV (22%) too high. In rev-vdW-DF2, 29 differences between them of over 0.2 eV (0.87 on average) were 58% off, and 86% had the right sign. So rev-vdW-DF2 missed our pass mark (0.2 eV and 25%, with differences under 50% off and 85% right in sign). RPBE met it. Trends between faces are barely tested. No measured case had a halogen, a precursor or a large ligand, or was on Mo or a silicide.", "That check is of clean faces. Among spectators only two values were checked, water's binding among O on Ru and CO's barrier to burning among O on Rh (with 0.44 of a layer, against the measured 0.5), and the mean absolute error was 0.18 eV (20% of the mean size) in rev-vdW-DF2, 0.33 (37%) in r²SCAN+rVV10, 0.18 (21%) in optB88-vdW and 0.27 (30%) in RPBE. These are too few for a pass.", "A lower arrangement may exist. A fragment that is no step's reactant has seldom had such a start.", "Of 161 random states and tops on covered faces, a search twice as long from another seed found one lower by over 0.1 eV for 29 (18%), by 1.12 eV at most, and only a higher one for 25. It found one for 1 of the 2 that had none.", "In 14 random cases with no spin in the narrower cells, VASP's r²SCAN+rVV10 gave the saddles' heights over their two ends within 0.008 eV of this program's on average (1.0% of their mean size), and 0.04 eV at worst."], "outcome": "The top is a saddle that was converged on DFT's forces, with a negative curvature along its mode. DFT relaxations from its two sides gave the structures before and after it. Those could stop at 0.05 eV/Å, so either may be a shelf and no true minimum.", "top_above_the_reactants_eV": {"covered": {"r²SCAN+rVV10": 0.63, "optB88-vdW": 0.7, "RPBE": 0.75}}, "top_above_the_free_molecule_eV": {"covered": {"r²SCAN+rVV10": -1.35, "optB88-vdW": -1.02, "RPBE": 0.05, "signs": "differ, but only by RPBE's"}, "clean": {"rev-vdW-DF2": -1.24, "r²SCAN+rVV10": -1.42, "optB88-vdW": -1.19, "RPBE": -0.34}}, "top_above_the_products_eV": {"covered": {"r²SCAN+rVV10": 0.99, "optB88-vdW": 0.82, "RPBE": 0.85}, "clean": {"rev-vdW-DF2": 0.62, "r²SCAN+rVV10": 0.74, "optB88-vdW": 0.48, "RPBE": 0.43}}, "reaction_energy_eV": {"covered": {"rev-vdW-DF2": -0.24, "r²SCAN+rVV10": -0.36, "optB88-vdW": -0.12, "RPBE": -0.11, "range": "0.25 eV, 120% of their mean size (0.24 eV without RPBE)", "signs": "agree"}}, "rise_of_the_top_from_the_clean_face_eV": {"r²SCAN+rVV10": 0.07, "optB88-vdW": 0.17, "RPBE": 0.39, "signs": "agree"}, "entrance": "PET-MAD pressed the molecule through the layer onto the slab and lifted it off in several ways, and DFT relaxed only the highest point of the lowest one or two, with the height of its centre held and springs that keep its bonds from stretching far, which can raise it. A point whose layer then moved by over 0.8 Å is passed over, so the easiest way in may be lower. It lay 3.6 Å from the slab, and at -0.30 eV against the free molecule in rev-vdW-DF2. So no clear barrier over the gas was seen, but the potential may hide one further in. The layer moved by up to 0.3 Å in that relaxation, so a point further in may lie higher.", "rates": {"about": "By transition-state theory, at kT/h over the highest in free energy of the top and the two sides, with no tunnelling, diffusion or count of equivalent paths. Where two fragments meet, a constant is per site, and is to be multiplied by both coverages. The adsorbate's atoms vibrate harmonically on a rigid slab, with imaginary modes and those under 50 cm⁻¹ raised to that, which understates the entropy of what is loosely bound. They leave out the layer's own vibrations and the entropy of its arrangements.", "°C": [200, 300, 400], "forward": {"rev-vdW-DF2_zero_point_change_to_the_top_eV": -0.02, "rev-vdW-DF2_prefactor_over_the_top_at_300_°C_per_s": "5.0e+12", "log10_rate_constant_per_s": {"rev-vdW-DF2": [5.9, 7.1, 8.0], "r²SCAN+rVV10": [6.1, 7.3, 8.1], "optB88-vdW": [5.4, 6.7, 7.6], "RPBE": [4.9, 6.3, 7.3], "range": [1.2, 1.0, 0.8], "range_without_RPBE": [0.7, 0.6, 0.5]}}, "backward": {"rev-vdW-DF2_zero_point_change_to_the_top_eV": 0.01, "rev-vdW-DF2_prefactor_over_the_top_at_300_°C_per_s": "6.6e+12", "log10_rate_constant_per_s": {"rev-vdW-DF2": [3.2, 4.9, 6.1], "r²SCAN+rVV10": [2.2, 4.1, 5.4], "optB88-vdW": [4.0, 5.6, 6.6], "RPBE": [3.6, 5.3, 6.4], "range": [1.8, 1.5, 1.2], "range_without_RPBE": [1.8, 1.5, 1.2]}}, "from_the_gas": {"about": "Of an ideal gas that is trapped at every collision, and then either leaves or takes this step, on 15 sites a nm². It assumes a free way to where the path begins, which may be a ready hole in the layer, so the real chance may be orders of magnitude lower.", "collisions_per_site_and_s_at_10_Pa": [8000.0, 7300.0, 6700.0], "log10_chance_per_collision_if_the_way_in_is_free": {"rev-vdW-DF2": [0.0, 0.0, 0.0], "r²SCAN+rVV10": [0.0, 0.0, 0.0], "optB88-vdW": [0.0, 0.0, 0.0], "RPBE": [-5.2, -5.0, -4.8], "range": [5.2, 5.0, 4.8], "range_without_RPBE": [0.0, 0.0, 0.0]}}}, "in_rev-vdW-DF2": {"apart": {"SiH2Cl2*": "Cl to 1 Co; Si to 1 Co; H to 1 Co", "Cl*": "Cl to 1 Co and 1 Si", "SiH2Cl*": "Si to 2 Co and 3 Si; H to 1 Co; Cl to 1 Co"}, "along_the_path": {"before": {"eV_against_the_top_on_the_structures_mesh": -0.28, "parting_Si2–Cl5_Å": 2.34, "bonded": "Si to 1 Co and 1 Si; H to 1 Co; Cl to 1 Co"}, "top": {"eV_against_the_top_on_the_structures_mesh": 0.0, "parting_Si2–Cl5_Å": 2.63, "bonded": "Si to 2 Co and 1 Si; H to 1 Co; Cl to 1 Co"}, "after": {"eV_against_the_top_on_the_structures_mesh": -0.6, "parting_Si2–Cl5_Å": 4.39, "bonded": "Si to 2 Co and 1 Si; H to 1 Co; Cl to 1 Co and 1 Si"}}, "at_the_top": {"bonds_to_the_slab_Å": {"Si2–Co(s)": [2.29, 2.7], "Si2–Si(s)": [2.56], "H4–Co(s)": [1.54], "Cl5–Co(s)": [2.26]}, "own_bonds_Å": {"Cl1–Si2": 2.08, "Si2–H3": 1.49, "Si2–H4": 1.8, "Si2–Cl5": 2.63}, "bader_charge_e": -0.36, "bader_charges_e": {"Cl1": -0.71, "Si2": 1.85, "H3": -0.61, "H4": -0.35, "Cl5": -0.53}, "work_function_eV": {"the_layer_alone": 5.53, "with_it": 5.71}, "wavenumbers_cm-1": "74i 63 80 98 145 154 222 258 474 512 649 789 878 1770 2123", "to_the_nearest_spectators_Å": ["Cl1–C(l) 3.20", "Cl5–C(l) 3.78", "H4–C(l) 4.19"], "structure_Å": "Cl1 0.00 0.00 2.97; Si2 -0.84 -1.39 1.68; H3 -1.41 -2.45 2.56; H4 -2.41 -0.53 1.50; Cl5 1.15 -3.08 2.05; Co(s) 0.19 -1.33 -0.82; Si(s) -1.39 -3.03 -0.22; Co(s) -2.25 -0.79 -0.02; Co(s) 0.80 -3.89 -0.03; C(l) 1.09 2.73 1.69; C(l) 4.04 -0.67 1.76; C(l) -5.29 2.50 1.75"}}, "run_times": ["a search for a fragment's layers with the learned potential PET-MAD (132 atoms): 5,881 s on 16 vCPUs (AMD EPYC).", "anneals by molecular dynamics, and relaxations with a learned potential, and not DFT (104 atoms): 109 s on one shared H100.", "relaxations with a learned potential, and not DFT (104 atoms): 1 s on one shared H100.", "rev-vdW-DF2 relaxation of a slab in our DFT code, 5 runs (104 atoms): 94 to 282 s each on 16 vCPUs (AMD EPYC, Intel Xeon).", "rev-vdW-DF2 single point on a slab in our DFT code, with a search for lower electronic states, 3 runs (104 to 109 atoms): 33 to 728 s each on 16 vCPUs (AMD EPYC).", "a search for a fragment's poses with the learned potential PET-MAD (101 atoms): 979 s on 16 vCPUs (AMD EPYC).", "a search for a step's saddles with the learned potential PET-MAD, 2 runs (101 to 109 atoms): 582 to 2,114 s each on 16 vCPUs (AMD EPYC, Intel Xeon).", "a search for a fragment's poses among spectators with the learned potential PET-MAD (109 atoms): 914 s on 16 vCPUs (AMD EPYC).", "rev-vdW-DF2 search for a saddle and its ends in our DFT code, with the learned potential PET-MAD choosing the steps (109 atoms): 3,620 s on 16 vCPUs (Intel Xeon).", "r²SCAN+rVV10 single point on a slab in our DFT code, with a search for lower electronic states, 2 runs (104 to 109 atoms): 232 to 253 s each on 16 vCPUs (AMD EPYC, Intel Xeon).", "optB88-vdW single point on a slab in our DFT code, with a search for lower electronic states, 2 runs (104 to 109 atoms): 113 to 229 s each on 16 vCPUs (AMD EPYC, Intel Xeon).", "RPBE single point on a slab in our DFT code, with a search for lower electronic states, 2 runs (104 to 109 atoms): 45 to 71 s each on 16 vCPUs (AMD EPYC).", "rev-vdW-DF2 force constants of an adsorbate by finite differences in our DFT code (109 atoms): 638 s on 16 vCPUs (AMD EPYC)."]}